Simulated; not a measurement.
{"formula": "La5Co2Ga", "space_group": "I4/mcm", "property": "altermagnetism and spin splitting", "method": {"name": "r²SCAN", "program": "dft", "known_error": "Its classing of a given order agreed with a second analysis for all 137 antiferromagnets in our tests, so it is as sure as the calculated order and structure."}, "notes": ["The remaining notes are on the crystal's structure and ground state.", "r²SCAN puts the magnetic metals Cr, Fe and Co too low in energy beside many of their compounds, so one that has been made can seem unstable, most of all where that element is among its competing phases.", "r²SCAN can give a metal moments that are too large, or that the real one lacks, and can choose the wrong order."], "structure": {"cell": {"a": 8.005, "c": 13.36}, "sites": [["La", "4c", 0, 0, 0], ["La", "16l", 0.1604, 0.6604, 0.1389], ["Co", "8h", 0.3677, 0.8677, 0], ["Ga", "4a", 0, 0, 0.25]], "relaxed_in": "r²SCAN", "starting_structure": "a calculated one from the Alexandria database"}, "values": {"is_altermagnet": false, "largest_spin_moment_within_a_sphere_μB": 1.13, "best_other_order_less_best_altermagnet_meV_per_magnetic_atom": -19}, "ground_state": {"method": "r²SCAN", "program": "dft", "energy_above_hull_meV_per_atom": 75, "magnetic_order": "antiferromagnetic"}, "notes_on_the_results": {"notes": ["In the calculated order, spins are parallel out to 3.00 Å, and opposed in all of the Co–Co pairs at 4.42 Å and in none at 6.26 Å. The real crystal's pattern can be another.", "It isn't an altermagnet, since a translation takes one spin's atoms to the other's, which makes the two spins' bands the same at every k-point. Of the orders that were searched, the best altermagnet lies 19 meV per Co higher. That compares the best order of each sort on the structure and k-points of the search's rougher runs, and so leaves out what each gains by relaxing. The two oppose about the same shares of the near pairs of spins, so a list of orders by those shares may show them as one."]}}